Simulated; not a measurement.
{"formula": "PdSe2", "space_group": "R-3m", "property": "orbital make-up of the electronic states", "method": {"name": "r²SCAN+rVV10, with Löwdin's projections of the states", "program": "our DFT code", "known_error": "In our tests on 61 crystals, our DFT code and VASP agreed within 0.05 eV on a centre and 1 point on a share nine times in ten, but another choice of orbitals often changes a share by 10 to 60% of itself, and typically moves a centre by 0.1 eV, or by 0.3 for an early metal's d and 0.7 for a metal's p."}, "notes": ["Our DFT code projects the states on free atoms' orbitals, made orthogonal by Löwdin's method, and our own script averages over energy, so counts and shares are approximate.", "A shell's centre is the mean energy of the middle 80% of its filled states, over all its element's atoms, and its marks are the means around their 10% and 90% points. Its count includes its share of the bonds, so a formally empty shell has one too.", "Energies are from the Fermi level, and states are counted down to −12 eV, or −17 for Se 4p. A shell may have gaps between its marks, so its centre is a mean and needn't be a level. Weight in a distant band can pull a mark far out, and the centre too.", "Densities of states are of both spins, and are converged to about 5%, except beside narrow peaks and in dips. Those at the Fermi level are averaged over about 0.1 eV, so beside a steep edge they take in its tail.", "The rest of the states lies in shells that aren't named, such as most elements' outer s, or in no orbital, as between the atoms. Most metals' empty p shells aren't projected on, so their neighbours' counts and shares take in part of that weight.", "These states are calculated without spin–orbit coupling, which would split Se 4p."], "structure": {"cell": {"a": 3.679, "c": 16.852}, "sites": [["Pd", "3a", 0, 0, 0], ["Se", "6c", 0, 0, 0.2544]], "relaxed_in": "r²SCAN+rVV10", "starting_structure": "a calculated one from the Open Quantum Materials Database"}, "values": {"filled_shells": {"Pd 4d": {"electrons_per_atom": 8.7, "centre_eV": -4.21, "lower_mark_eV": -5.7, "upper_mark_eV": -2.3}, "Se 4p": {"electrons_per_atom": 4.3, "centre_eV": -3.3, "lower_mark_eV": -5.8, "upper_mark_eV": -1.0}}, "states_at_the_fermi_level_per_eV_per_atom": 0.21, "mean_states_per_eV_per_atom_in_ranges_from_the_fermi_level": {"−1.5 to 0 eV": 0.44, "−0.3 to 0 eV": 0.15, "0 to 0.3 eV": 0.3, "0 to 1.5 eV": 0.71}, "shares_at_the_fermi_level_percent": {"Se 4p": 74, "Pd 4d": 21, "the rest": 5}, "states_at_the_fermi_level_per_eV_per_atom_of_its_element": {"Pd 4d": 0.14, "Se 4p": 0.24}}, "ground_state": {"method": "r²SCAN+rVV10", "program": "our DFT code", "energy_above_hull_meV_per_atom": 38, "magnetic_order": "none"}, "notes_on_the_results": {"notes": ["Within 1.5 eV of the Fermi level the density of states, per eV and atom and averaged over about 0.1 eV, is highest (1.11) at +1.25 eV. Within 1.5 eV of the Fermi level it is lowest (0.14) at −0.20 eV.", "The remaining notes are on the crystal's structure and ground state.", "The crystal's relaxation began in space group C2/m with 3 atoms in the primitive cell, and ended within 0.03 Å of the higher symmetry of space group R-3m.", "The crystal lies 38 meV per atom above another structure of this formula, one built by analogy with a form of PtSe₂, in space group P-3m1.", "Another structure of this formula, a measured one (COD 1539273) in space group Pbca, lies 29 meV per atom below the crystal."]}, "run_times": {"this_property": ["Our DFT code, r²SCAN+rVV10 single point with density of states (3 atoms, 12×12×12 k-mesh, 22×22×22 k-mesh for the density of states): 27 s on 16 vCPUs (Intel Xeon)."]}}